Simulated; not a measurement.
{"film": "amorphous In–Ga–Zn oxide (In:Ga:Zn = 10:1:1)", "defect": "one added H", "method": "Plane-wave PAW DFT in VASP 6.6.1, with the potentials In_d, Ga_d_GW, Zn, O and H, at 450 eV, in a periodic amorphous cell of about 72 metal atoms, made self-consistent at the one k-point (¼, ¼, ¼). Each run begins with a rough one in PBEsol, which in a charged cell gives a BRMIX warning, as it starts from neutral atoms. Every run is a single point at a structure that r²SCAN relaxed in our DFT code, in a cell that a learned potential had quenched. A defect's structure is a minimum from a search about one site. It needn't be the lowest there, nor its charge the stable one. The cell has one defect for about 100 O, and a uniform background cancels any charge. Its O are matched to the perfect film's by the least movement, which also names any vacant site, and a distance from the defect is from the nearest of that site and its H. r²SCAN and LAK are meta-GGAs, and HSE06 is a screened hybrid. A quadrupole coupling, as NMR sees it, is C_Q = eQV_zz/h, where V_zz is the largest principal value in size of the electric field gradient at the nucleus, with the atoms at rest and no spin. η is that tensor's asymmetry, from 0 to 1, and near 1 the sign of C_Q means little. Q is 2.85783 for ²H, −25.58 for ¹⁷O, 772 for ¹¹⁵In, 107 for ⁷¹Ga and 122 for ⁶⁷Zn, in mb (Pyykkö, Mol. Phys. 116, 1328, 2018), the last good to 8%. The cores are frozen, so their polarisation is left out. The atoms described are any H, any hydroxyl's O, the nearest metal to any H on metal and, where electrons are trapped, the nearby metal or pair of metals whose spheres gain most s electrons in r²SCAN. Beside an H, those must also match the metals that hold the electrons in our DFT code. If that leaves no O or no metal, the most changed one is added, which is that within 4 Å whose 1s level the defect moves most, up or down. In, Ga and Zn count as bonded to O within 2.65, 2.35 and 2.5 Å, and to H within 2.45, 2.2 and 2.25, and H to O within 1.3.", "film's_making": "The film is modelled by 7 cubic, periodic and stoichiometric cells of 177 atoms, with no surface and no hydrogen of their own. A learned potential cooled each from a melt, at 30 K/ps from 1,900 to 700 K, at no pressure. Most compositions were cooled more slowly, but those like this one then tend to crystallise. 1 more of this film's cells was dropped for beginning to crystallise. r²SCAN relaxed the cells to zero pressure, though a cube keeps a shear stress of about 1 GPa, and aged them: it put a vacancy (neutral, and +2) or a proton at each O, or a hydride beside each metal atom, relaxed, undid that and relaxed again, and kept any form that was over 0.04 eV lower with no O–O or metal–metal bond. A wider search can still find lower ones. A sputtered or ALD film isn't made so, and its structure may differ.", "known_errors": "Against PySCF's r²SCAN with all electrons in 11 small molecules, the gradients at In, Ga and Zn were on average 10 to 12% too small with the usual potentials, and 2 to 4% with semicore ones, which free the next s and p shells. With either they were about 4% too small at O, and 3% too large at H. In four cells of amorphous InGaZnO₄, semicore potentials raised In's by 10%, Ga's by 9% and Zn's by 4%. No value here is corrected for that. In five defects' cells with the usual potentials, a cutoff of 600 eV or four k-points moved an element's in r²SCAN by under 1% on average. No larger cell was tried, and no second code has repeated a film.", "lab_check": "Against seven measured couplings of Zn, Ga and O in crystalline oxides and hydroxides, r²SCAN's median miss was 20%, which misses our bar of 15%, LAK's 20% and HSE06's 18%. r²SCAN's were 20 to 26% too small at three Ga, 43% at the one Zn, and up to 17% too large at three O. With semicore potentials, which we tried afterwards, its median miss was 18%. We found none at In or H, or in a film.", "series": "Quadrupole couplings: added H atoms in amorphous In–Ga–Zn oxide (In:Ga:Zn = 10:1:1)", "cell": {"name": "cell 7, site 116", "atoms_with_no_defect": "In60 Ga6 Zn6 O105", "side_Å": 13.43, "film's_density_g/cm³": 6.57}, "charge": "+1", "hydrogen_is": "a hydroxyl", "atoms_within_4_Å_of_the_defect_or_described_below,_by_their_numbers_in_this_cell,_xyz_in_Å": "H 177: 0.00 0.00 0.00; O 84: 0.65 -0.17 0.73; O 87: -1.39 0.34 -1.08; Zn 68: -0.23 -1.42 2.03; In 24: 1.87 1.61 -1.38; In 51: -2.91 -0.02 0.33; O 78: 1.53 2.49 0.47; In 2: -0.59 -0.63 -2.84; In 5: 1.31 1.42 2.29; In 41: 2.59 -1.28 0.85; O 82: 1.36 0.11 -2.73; O 75: -2.14 -1.19 2.02; O 123: -0.44 -3.13 0.92; O 131: 1.96 -2.51 -0.93; O 121: 3.39 -0.11 -0.81; O 130: 0.18 0.14 3.50; O 77: 0.06 2.98 -1.91; O 105: -1.10 -2.53 -2.24; In 16: -1.94 2.14 -2.18; O 125: 3.10 0.35 2.06; In 31: 0.15 -3.67 -1.07; O 164: 1.47 -2.33 2.69; O 116: -3.15 2.35 -0.40", "about_this_form": ["This form is a minimum in r²SCAN, but not in HSE06. Relaxing it in HSE06 in our DFT code led to another structure, with a move of 0.5 Å. All values here, HSE06's included, are at r²SCAN's structure.", "The film doesn't go back once this defect is undone, so its changes include a lasting rearrangement."], "nuclei": [{"nucleus": "²H of atom 177", "is": "a hydroxyl's H", "neighbours_(and_how_many_O_each_metal_has)": "nearest O at 0.990 and 1.79 Å; its O has Zn at 2.00 Å (5 O), In at 2.24 Å (6 O), In at 2.32 Å (6 O)", "C_Q_MHz": {"r²SCAN": 0.219, "LAK": 0.218, "HSE06": 0.219}, "η": {"r²SCAN": 0.04, "LAK": 0.04, "HSE06": 0.04}}, {"nucleus": "¹⁷O of atom 84", "is": "a hydroxyl's O", "neighbours_(and_how_many_O_each_metal_has)": "Zn at 2.00 Å (5 O), In at 2.24 Å (6 O), In at 2.32 Å (6 O); H at 0.990 Å", "from_the_defect_Å": 0.99, "in_the_perfect_film": "Zn at 1.91 Å (4 O), In at 2.13 Å (6 O), In at 2.21 Å (5 O), In at 2.50 Å (6 O)", "moved_from_there_Å": 0.28, "in_the_perfect_film_in_r²SCAN": {"C_Q_MHz": 2.03, "η": 0.62}, "C_Q_MHz": {"r²SCAN": -5.86, "LAK": -6.03, "HSE06": -5.95}, "η": {"r²SCAN": 0.07, "LAK": 0.07, "HSE06": 0.06}}, {"nucleus": "¹¹⁵In of atom 51", "is": "the most changed metal within 4 Å", "neighbours": "O at 2.10, 2.17, 2.18, 2.20, 2.33 and 2.49 Å; nearest metal Zn at 3.01 Å", "from_the_defect_Å": 2.93, "in_the_perfect_film": "O at 2.05, 2.14, 2.16, 2.18 and 2.26 Å; nearest metal Zn at 3.03 Å", "moved_from_there_Å": 0.42, "in_the_perfect_film_in_r²SCAN": {"C_Q_MHz": 285, "η": 0.55}, "C_Q_MHz": {"r²SCAN": 131, "LAK": 129, "HSE06": 139}, "η": {"r²SCAN": 0.66, "LAK": 0.67, "HSE06": 0.68}}], "other_atoms_within_4_Å": {"columns": "the atom (and its neighbours), its distance from the defect in Å, C_Q in MHz in the perfect film in r²SCAN, the same here in r²SCAN, LAK and HSE06, and η here in r²SCAN", "rows": ["O 87 (In3) 1.79 -5.06 -3.96 -3.69 -4.21 0.67", "Zn 68 (5 O, was 4 O) 2.48 26.2 17.0 17.5 -17.5 0.98", "In 24 (5 O, was 6 O) 2.82 -298 269 266 283 0.68", "O 78 (In4) 2.96 2.20 -2.56 -2.41 -2.66 0.65", "In 2 (5 O) 2.96 177 -198 -195 -208 0.77", "In 5 (6 O, was 5 O) 2.99 -184 -203 -201 -215 0.93", "In 41 (6 O) 3.01 -235 -168 -166 -179 0.56", "O 82 (In3) 3.05 3.22 3.50 3.17 3.75 0.38", "O 75 (In2GaZn) 3.17 -2.46 2.73 2.59 2.86 0.67", "O 123 (In3Zn) 3.30 1.02 1.91 1.81 2.04 0.29", "O 131 (In4) 3.32 1.41 1.45 1.34 1.55 0.84", "O 121 (In4) 3.49 -3.19 -3.07 -2.92 -3.20 0.15", "O 130 (In3Zn) 3.51 3.22 3.42 3.26 3.55 0.69", "O 77 (In4) 3.54 -1.01 0.59 0.52 0.67 0.29", "O 105 (In3) 3.55 3.42 3.55 3.29 3.72 0.75", "In 16 (6 O) 3.62 -166 116 114 123 0.74", "O 125 (In3) 3.74 5.20 5.67 5.24 5.98 0.62", "In 31 (5 O, was 6 O) 3.82 -295 -267 -265 -283 0.92", "O 164 (In3Zn, was In4) 3.85 -1.85 -2.08 -2.00 -2.22 0.45", "O 116 (In3Ga) 3.95 -2.30 -2.50 -2.33 -2.63 0.67"]}, "run_times": ["r²SCAN ground state, with core levels and field gradients, in VASP, 2 runs (177 to 178 atoms): 471 to 959 s each on 16 vCPUs (AMD EPYC, Intel Xeon).", "LAK ground state, with core levels and field gradients, in VASP (178 atoms): 1,068 s on 16 vCPUs (AMD EPYC).", "HSE06 ground state, with core levels and field gradients, in VASP (178 atoms): 3,997 s on 16 vCPUs (AMD EPYC)."]}